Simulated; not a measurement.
{"formula": "Ba2RhIrO6", "space_group": "C2/m", "property": "effective masses", "method": {"name": "r²SCAN without spin–orbit coupling or phonons, as the bare bands' conductivity masses, averaged over each edge's carriers at 300 K", "program": "The DFT code and BoltzTraP2 26.3.1", "known_error": "Our tests don't cover masses that fail their checks, or that are from a gap under 0.1 eV."}, "notes": ["Carrier masses, by BoltzTraP2 on the DFT code's bands in r²SCAN without spin–orbit coupling, whose gap is 0.07 eV. They are averaged over the carriers in all of a band edge's valleys at 300 K, with one relaxation time. The figures in these notes are only a guide, and aren't given as values.", "The remaining notes are on the crystal's structure and ground state.", "The magnetic orders were compared without spin–orbit coupling, which is strong on Ir, and can change which is lowest.", "r²SCAN can choose the wrong magnetic order, or give one to a crystal that really has none."], "caution": "Some of these results are doubtful; see the notes after them.", "structure": {"cell": {"a": 9.932, "b": 5.782, "c": 10.352, "beta": 111.31}, "sites": [["Ba", "4i", 0.1275, 0, 0.3777], ["Ba", "4i", 0.2804, 0, 0.8577], ["Rh", "4i", 0.4155, 0, 0.2264], ["Ir", "2a", 0, 0, 0], ["Ir", "2d", 0, 0.5, 0.5], ["O", "4i", 0.2142, 0, 0.0783], ["O", "4i", 0.3844, 0, 0.619], ["O", "8j", 0.005, 0.2382, 0.8642], ["O", "8j", 0.1205, 0.2704, 0.6406]], "relaxed_in": "r²SCAN", "starting_structure": "a calculated one from the Alexandria database"}, "values": {"electron_mass_mₑ": null, "hole_mass_mₑ": null}, "ground_state": {"method": "r²SCAN", "program": "dft", "energy_above_hull_meV_per_atom": 3, "magnetic_order": "antiferromagnetic"}, "notes_on_the_results": {"notes": ["Electrons: 2.59 mₑ at 6° from [101], 4.11 along b and 13.9 at 3° from [10−1], with a harmonic mean of 4.27. Their density-of-states mass, with all bands and valleys, is 4.01 mₑ. At the edge's own wavevector, the next band of its spin lies 0.33 eV higher. Among the states within 0.1 eV of the edge, that vertical distance falls to about 0.17 eV.", "Holes: 6.13 mₑ at 4° from c, 14.3 along b and 27.4 at 4° from the normal to the bc plane, with a harmonic mean of 11.1. Their density-of-states mass, with all bands and valleys, is 10.8 mₑ. At the edge's own wavevector, the next band of its spin lies 0.15 eV lower. Among the states within 0.1 eV of the edge, that vertical distance falls to zero.", "The magnetic cell is twice as large as the crystal's primitive cell. That folds the bands, so the next band can be the same one, brought from another wavevector.", "With a gap under 0.1 eV the masses are unsure, since a slight error in the levels could close it, or change a light mass greatly.", "The remaining notes are on the crystal's structure and ground state.", "The crystal's relaxation began in space group R-3m with 20 atoms in the primitive cell, and didn't keep that symmetry.", "Against the structure on which the magnetic orders were first compared, the lowest one's relaxation strains the crystal by up to 2.4% and shifts atoms by up to 0.48 Å.", "Without a U, the gap in r²SCAN of a compound with moments on an open d shell can be several times too narrow."]}, "run_times": {"this_property": ["r²SCAN single point with band energies, 6 runs (40 atoms, 196 k-points, spin-polarised): from 51 s (bands at 1 k-point) to 7.8 min (bands at 320 k-points) on 16 vCPUs, summing to 22 min.", "BoltzTraP2, band interpolation and Boltzmann transport (40 atoms, 22 bands, 485 irreducible k-points): 5 s on 4 vCPUs (AMD EPYC).", "Together these used 5.8 vCPU-hours."]}}